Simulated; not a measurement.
{"formula": "AuO", "space_group": "C2/m", "property": "effective masses", "method": {"name": "r²SCAN+rVV10 without spin–orbit coupling or phonons, as the bare bands' conductivity masses, averaged over each edge's carriers at 300 K", "program": "The DFT code and BoltzTraP2 26.3.1", "known_error": "We have no test on the edges of a gap that may lie between d levels, whose masses depend strongly on the functional."}, "notes": ["The layers lie in the bc plane.", "A carrier's mass is the harmonic mean over directions.", "The distance to the next band is the least at one k-point, among the states within 0.1 eV of the edge.", "Coordinates of k are in the reciprocal axes of the conventional cell."], "caution": "Some of these results are doubtful; see the notes after them.", "values": {"electron_mass_mₑ": 1.3, "electron_masses_by_direction_mₑ": {"along b": 0.88, "at 2° from the normal to the ab plane": 0.97, "at 2° from a": 7.9}, "electron_mass_within_layers_mₑ": 0.93, "electron_density_of_states_mass_mₑ": 3.4, "effective_density_of_conduction_states_at_300_K_per_cm3": 1.6e+20, "conduction_bottom_at": "near k = (0, 0.33, 0.5)", "distance_to_the_next_conduction_band_eV": 3.71, "hole_mass_mₑ": 0.87, "hole_masses_by_direction_mₑ": {"along b": 0.37, "at 18° from c": 1.6, "at 18° from the normal to the bc plane": 6.6}, "hole_mass_within_layers_mₑ": 0.61, "hole_density_of_states_mass_mₑ": 2.3, "effective_density_of_valence_states_at_300_K_per_cm3": 9e+19, "valence_top_at": "zone-boundary point k = (0.5, 0.5, 0.5)", "distance_to_the_next_valence_band_eV": 1.74}, "structure": {"cell": {"a": 6.321, "b": 3.06, "c": 6.227, "beta": 81.94}, "sites": [["Au", "2a", 0, 0, 0], ["Au", "2d", 0, 0.5, 0.5], ["O", "4i", 0.0925, 0, 0.2971]], "relaxed_in": "r²SCAN+rVV10", "starting_structure": "a calculated one from the Alexandria database"}, "ground_state": {"method": "r²SCAN+rVV10", "program": "dft", "energy_above_hull_meV_per_atom": 63, "magnetic_order": "none"}, "notes_on_the_results": {"notes": ["The gap of these bands, 0.15 eV, is well under HSE06's with spin–orbit coupling, 0.74, so their edges may be other states than the real ones, or have other shapes.", "The remaining notes are on the crystal's structure and ground state.", "The crystal's relaxation moved far from the starting structure.", "Another structure of this formula, one built by analogy with a form of AgO, in space group P2_1/c, lies 40 meV per atom below the crystal.", "In r²SCAN+rVV10, a gap as narrow as this crystal's is often half the real one, or less."]}, "run_times": {"this_property": ["r²SCAN+rVV10 single point with band energies, 5 runs (4 atoms, 384 k-points): from 10 s (bands at 270 k-points) to 15 s (bands at 320 k-points) on 4 vCPUs, summing to 63 s.", "BoltzTraP2, band interpolation and Boltzmann transport (4 atoms, 2 bands, 796 irreducible k-points): 23 s on 4 vCPUs (Intel Xeon).", "Together these used 5.7 vCPU-minutes."]}}